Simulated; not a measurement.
{"formula": "ZrO2", "space_group": "P4_2/nmc", "property": "a dopant's or impurity's charge states, levels and formation energy", "of": {"defect": "interstitial Ni"}, "series": ["Guests between the atoms in ZrO2 (P4_2/nmc)", "Ni between the atoms in different crystals"], "results": {"r²SCAN": {"method": {"name": "r²SCAN supercell at one k-point, searched from several starting structures in PBEsol, corrected for its size, and set against HSE06's band edges, with the energies of the states that are stable or nearly so from a larger supercell of 144 atoms", "program": "VASP 6.6.1 for the supercells and the alignment of the band edges, and our DFT code for the host's permittivities, gap in HSE06 and competing phases, with our own scripts for the search, the relaxations and the size correction", "known_error": "As it's run here, against 10 measured levels of interstitials (all in Si or Ge), this method was 0.08 eV off on average, or 7% of the gap (18% at worst), where guessing mid-gap is 27% off. Any that it didn't find in the gap (2) count as at its edge. That passed our mark. The tests of the method as it's run here weren't blind: the calculation, and our rules for which values count, were refined after results on those cases had been seen, though nothing was fitted to them. Formation energies were checked only for 8 interstitial 3d metals in Si, and were 0.43 eV (16%) from measured ones on average, and mostly too low.", "formation_energies": "They are VASP's, all lowered by 0.15 eV, which is our DFT code's difference from it on single points at a charge of +2, each with its own elements. That is because VASP's PAW files here are lighter. At a charge of 0 the shifted energy still lies about 0.14 eV below our DFT code's."}, "values": {"host_band_gap_in_HSE06_eV": 5.71, "stable_charges": [4, 3, 2, 1, 0], "further_charges_may_be_stable": true, "transition_levels": [{"charges": "+4/+3", "above_valence_band_eV": 1.68, "below_conduction_band_eV": 4.03}, {"charges": "+3/+2", "above_valence_band_eV": 1.68, "below_conduction_band_eV": 4.03}, {"charges": "+2/+1", "above_valence_band_eV": 3.47, "below_conduction_band_eV": 2.24}, {"charges": "+1/0", "above_valence_band_eV": 4.29, "below_conduction_band_eV": 1.42}], "formation_energy_with_fermi_level_at_valence_band_top_eV": {"+4": -7.0, "+3": -5.32, "+2": -3.64, "+1": -0.17, "0": 4.12}, "formation_energy_with_fermi_level_in_mid_gap_eV": 2.07, "growth_for_these_energies": {"favours_the_defect": "most", "chemical_potentials_from_elements_at_0_K_eV": {"Ni": 0.0}, "in_equilibrium_with": ["elemental Ni"]}, "unpaired_electrons": {"+4": null, "+3": 1, "+2": 2, "+1": 1, "0": 0}, "capture_of_a_carrier": {"charge_before": 1, "captures": "hole", "zero_phonon_line_eV": 3.47, "relaxation_energy_eV": 1.25, "mean_phonon_energy_meV": 51, "huang_rhys_factor": 24.7, "classical_barrier_to_nonradiative_capture_eV": 0.98, "emission_peak_if_radiative_eV": 2.22, "emission_width_at_300_K_eV": 0.68}}, "bader_charges": {"method": "Bader's partition of r²SCAN's density in our DFT code, on VASP's structures and spins, in units of e. They are usually much smaller than formal charges.", "by_the_cell's_charge": {"+4": {"guest": 1.45, "nearest_neighbours": [{"element": "O", "count": 6, "mean_charge": -1.17, "in_the_perfect_crystal": -1.35}]}, "+3": {"guest": 1.31, "nearest_neighbours": [{"element": "O", "count": 6, "mean_charge": -1.24, "in_the_perfect_crystal": -1.35}]}, "+2": {"guest": 1.16, "nearest_neighbours": [{"element": "O", "count": 6, "mean_charge": -1.31, "in_the_perfect_crystal": -1.35}]}, "+1": {"guest": 0.76, "nearest_neighbours": [{"element": "O", "count": 6, "mean_charge": -1.33, "in_the_perfect_crystal": -1.35}]}, "0": {"guest": 0.41, "nearest_neighbours": [{"element": "O", "count": 4, "mean_charge": -1.32, "in_the_perfect_crystal": -1.35}]}}}, "second_code": {"method": "Our DFT code repeated the stable states in r²SCAN as single points on VASP's structures and spins, with its own PAW files and its own energies of the elements. It then searched each for a lower electronic state, with the spin free and the atoms held. The structures, the band edges, any change in a larger supercell and any hydrogen-like estimate are taken from the first calculation, so those aren't checked.", "levels_above_valence_band": {"(+4/+3)": {"VASP_eV": 1.68, "dft_eV": 1.73, "difference_as_percent_of_the_gap": 0.9}, "(+3/+2)": {"VASP_eV": 1.68, "dft_eV": 1.73, "difference_as_percent_of_the_gap": 0.8}, "(+2/+1)": {"VASP_eV": 3.47, "dft_eV": 3.55, "difference_as_percent_of_the_gap": 1.4}, "(+1/0)": {"VASP_eV": 4.29, "dft_eV": 4.35, "difference_as_percent_of_the_gap": 1.0}}, "formation_energy_from_the_elements_in_mid_gap": {"VASP_eV": 2.22, "dft_eV": 2.07, "difference_as_percent": -6.9}, "search_by_charge": {"+4": "It found no state more than 0.05 eV lower.", "+3": "It found no state more than 0.05 eV lower.", "+2": "It found no state more than 0.05 eV lower.", "+1": "It found no state more than 0.05 eV lower.", "0": "It found no state more than 0.05 eV lower."}}, "g0w0": {"method": "Our DFT code ran G₀W₀ from r²SCAN, without spin–orbit coupling, on the host's own cell, with a k-mesh of 4×4×3, and on the defect's closed shells, with the supercell's 60 sites and one k-point. A closed shell's quasiparticle gives the level with the atoms held, and our own code corrects that for the cell's size, taking its charge as a point. VASP's energy of the relaxation that follows is added where an electron leaves, and subtracted where one arrives. A level that takes several electrons at once is the mean of its steps. These levels weren't converged in the cell's size or checked against measurements, and a d or f level can depend strongly on the functional from which G₀W₀ starts.", "host's_gap_eV": 6.01, "levels": {"(+4/+3)": {"r²SCAN's_level_as_percent_of_HSE06's_gap": 29, "G₀W₀'s_level_above_its_valence_band_eV": 1.7, "as_percent_of_its_gap": 28, "steps": [{"from_charge": 4, "to_charge": 3, "G₀W₀'s_level_with_the_atoms_held_eV": 2.55, "r²SCAN's_relaxation_energy_eV": 1.06, "change_in_a_larger_supercell_eV": 0.21}]}, "(+1/0)": {"r²SCAN's_level_as_percent_of_HSE06's_gap": 75, "G₀W₀'s_level_above_its_valence_band_eV": 4.54, "as_percent_of_its_gap": 76, "steps": [{"from_charge": 0, "to_charge": 1, "G₀W₀'s_level_with_the_atoms_held_eV": 3.21, "r²SCAN's_relaxation_energy_eV": 1.23, "change_in_a_larger_supercell_eV": 0.09}]}}}}, "HSE06": {"method": {"name": "HSE06 supercell at one k-point, with the atoms relaxed from where r²SCAN left them after a search in PBEsol, and also from where the other hybrid did, and corrected for its size, with r²SCAN's changes of energy in a larger supercell of 144 atoms", "program": "Our DFT code, after the semilocal runs in VASP 6.6.1, with our own scripts for the search, the relaxations and the size correction", "known_error": "As it's run here, against 9 measured levels of interstitials (all in Si or Ge), this method was 0.13 eV off on average, or 12% of the gap (28% at worst), where guessing mid-gap is 26% off. Any that it didn't find in the gap (2) count as at its edge. That missed our pass mark, since it lacked over a fifth of the levels. It gave no value for 1 more. The tests of the method as it's run here weren't blind: the calculation, and our rules for which values count, were refined after results on those cases had been seen, though nothing was fitted to them."}, "values": {"host_band_gap_eV": 5.71, "stable_charges": [4, 3, 2, 1, 0], "further_charges_may_be_stable": true, "transition_levels": [{"charges": "+4/+3", "above_valence_band_eV": 1.3, "below_conduction_band_eV": 4.41}, {"charges": "+3/+2", "above_valence_band_eV": 1.36, "below_conduction_band_eV": 4.35}, {"charges": "+2/+1", "above_valence_band_eV": 3.63, "below_conduction_band_eV": 2.08}, {"charges": "+1/0", "above_valence_band_eV": 4.87, "below_conduction_band_eV": 0.83}], "capture_of_a_carrier": {"charge_before": 1, "captures": "hole", "zero_phonon_line_eV": 3.63, "relaxation_energy_eV": 1.4, "mean_phonon_energy_meV": 54, "huang_rhys_factor": 26.1, "classical_barrier_to_nonradiative_capture_eV": 0.88, "emission_peak_if_radiative_eV": 2.22, "emission_width_at_300_K_eV": 0.73}}}, "DD-RSH-CAM": {"method": {"name": "DD-RSH-CAM supercell at one k-point, with the atoms relaxed from where r²SCAN left them after a search in PBEsol, and also from where the other hybrid did, and corrected for its size, with r²SCAN's changes of energy in a larger supercell of 144 atoms", "program": "Our DFT code, after the semilocal runs in VASP 6.6.1, with our own scripts for the search, the relaxations and the size correction", "known_error": "As it's run here, against 9 measured levels of interstitials (all in Si or Ge), this method was 0.23 eV off on average, or 20% of the gap (54% at worst), and mostly too high, where guessing mid-gap is 26% off. Any that it didn't find in the gap (2) count as at its edge. That missed our pass mark, since it lacked over a fifth of the levels. It gave no value for 1 more. The tests of the method as it's run here weren't blind: the calculation, and our rules for which values count, were refined after results on those cases had been seen, though nothing was fitted to them."}, "values": {"host_band_gap_eV": 6.64, "stable_charges": [4, 2, 1, 0], "further_charges_may_be_stable": true, "transition_levels": [{"charges": "+4/+2", "above_valence_band_eV": 1.75, "below_conduction_band_eV": 4.89}, {"charges": "+2/+1", "above_valence_band_eV": 5.21, "below_conduction_band_eV": 1.43}, {"charges": "+1/0", "above_valence_band_eV": 6.6, "below_conduction_band_eV": 0.03}], "capture_of_a_carrier": {"charge_before": 1, "captures": "hole", "zero_phonon_line_eV": 5.21, "relaxation_energy_eV": 1.47, "mean_phonon_energy_meV": 57, "huang_rhys_factor": 26.0, "classical_barrier_to_nonradiative_capture_eV": 2.38, "emission_peak_if_radiative_eV": 3.74, "emission_width_at_300_K_eV": 0.76}}}}, "agreement": "The functionals r²SCAN, HSE06 and DD-RSH-CAM agree that this defect can turn positive (a donor level), but not on its charges: in r²SCAN and HSE06 it is stable at a charge of +4, +3, +2, +1 and 0; in DD-RSH-CAM at +4, +2, +1 and 0. A level counts here however deep it is, and needn't dope the crystal. Further charges may be stable in each. Of the levels that can be compared, (+1/0) differs most: r²SCAN, HSE06 and DD-RSH-CAM put it 75%, 85% and 99% of the way up their gaps, and differ by 24% of the gap. These results aren't independent: the hybrids start from r²SCAN's structures and spins, or from each other's, and try no other charge, and r²SCAN takes HSE06's band edges. At a charge of +4 their spins differ, with a net moment of 0 μB in r²SCAN, 0 μB in HSE06 and 2 μB in DD-RSH-CAM.", "formation_energy_from_the_elements_in_mid_gap": {"about": "The guest comes from its element at 0 K, and any atom that it replaces returns to its own, so no compound limits their chemical potentials. The Fermi level is in the middle of HSE06's gap, and each method has its own lowest charge there. The elements have r²SCAN's structures and magnetic orders in each method, but for weak moments and moves worth under 0.05 eV, and any change that r²SCAN found in a larger supercell is added in each. Unless it's noted otherwise, the r²SCAN and rev-vdW-DF2 values are VASP's, shifted by our DFT code's difference from it on single points in r²SCAN. The HSE06 value comes from the same code and supercells as its levels, with no dispersion forces. The rev-vdW-DF2 value comes from single points in VASP on r²SCAN's structures and spins, at each charge within 0.5 eV of the lowest in r²SCAN. HSE06's and rev-vdW-DF2's formation energies haven't been checked against measurements. HSE06's value rests on elemental Ni, and a hybrid is poorly suited to a magnetic metal.", "r²SCAN": {"program": "VASP, shifted towards our DFT code", "charge": 2, "energy_eV": 2.07}, "HSE06": {"program": "our DFT code", "charge": 2, "energy_eV": 1.29, "by_charge_with_fermi_level_at_valence_band_top_eV": {"+4": -7.07, "+3": -5.78, "+2": -4.42, "+1": -0.79, "0": 4.08}}, "rev-vdW-DF2": {"program": "VASP, shifted towards our DFT code", "charge": 2, "energy_eV": 2.83}, "agreement": {"on_the_sign": "they agree", "spread_eV": 1.54, "spread_as_percent_of_the_mean_size": 75}}, "explaining_quantities": {"about": "These are for the first supercell, and the charges that came out stable, except those whose energy is only an estimate. Each functional relaxes from the last one's structure, and stops once it's predicted to gain under 8 meV more (16 in r²SCAN, after its first step), so distances may be a few hundredths of an Å off its own minimum, or still the last one's. One k-point can split bonds that should be equal, by as much as 6% for a soft centre in a narrow gap, and so a splitting of that size doesn't show a real distortion. A guest's move off its site may be false too. Orbitals are Kohn–Sham ones at the supercell's one k-point, which misses the band edges, and count from that functional's own valence-band top with no correction for the cell's charge, so they aren't transition levels. The nearest atoms needn't all be bonded.", "host_band_edges_on_r²SCAN's_structure_with_the_mean_potentials_aligned": {"r²SCAN": {"valence_band_top_eV": 0.0, "conduction_band_bottom_eV": 4.59}, "HSE06": {"valence_band_top_eV": -0.72, "conduction_band_bottom_eV": 4.99}}, "host_static_permittivity_in_r²SCAN_principal_values": [18.0, 76.2, 76.2], "r²SCAN": {"moments_and_shares": "within VASP's atomic spheres", "by_charge": {"+4": {"is_settled": false, "nearest_atoms_Å": {"O": [1.85, 1.85, 1.87, 1.87, 1.89, 1.89]}, "largest_move_of_a_host_atom_Å": 0.58, "the_cell's_moment_μB": 0, "highest_filled_orbital": {"eV": 0.06, "percent_on_the_guest": 5}, "lowest_empty_orbital": {"eV": 1.56, "percent_on_the_guest": 53}}, "+3": {"nearest_atoms_Å": {"O": [1.84, 1.84, 1.96, 1.99, 2.0, 2.02]}, "largest_move_of_a_host_atom_Å": 0.51, "the_cell's_moment_μB": 1, "moment_on_the_guest_μB": 0.78, "highest_filled_orbital": {"eV": 0.64, "percent_on_the_guest": 43}, "lowest_empty_orbital": {"eV": 1.6, "percent_on_the_guest": 51}}, "+2": {"nearest_atoms_Å": {"O": [1.99, 1.99, 2.03, 2.03, 2.04, 2.05]}, "largest_move_of_a_host_atom_Å": 0.42, "the_cell's_moment_μB": 2, "moment_on_the_guest_μB": 1.5, "highest_filled_orbital": {"eV": 0.61, "percent_on_the_guest": 41}, "lowest_empty_orbital": {"eV": 3.33, "percent_on_the_guest": 76}}, "+1": {"no_atom_moved_in_this_functional": true, "nearest_atoms_Å": {"O": [1.98, 1.98, 2.01, 2.07, 2.3, 2.33]}, "largest_move_of_a_host_atom_Å": 0.3, "the_cell's_moment_μB": 1, "moment_on_the_guest_μB": 0.87, "highest_filled_orbital": {"eV": 2.39, "percent_on_the_guest": 81}, "lowest_empty_orbital": {"eV": 4.13, "percent_on_the_guest": 76}}, "0": {"no_atom_moved_in_this_functional": true, "nearest_atoms_Å": {"O": [1.98, 1.99, 2.01, 2.07]}, "largest_move_of_a_host_atom_Å": 0.19, "the_cell's_moment_μB": 0, "highest_filled_orbital": {"eV": 2.76, "percent_on_the_guest": 78}, "lowest_empty_orbital": {"eV": 4.79, "percent_on_the_guest": 2}}}}, "HSE06": {"moments_and_shares": "Hirshfeld's and Voronoi's, in our DFT code", "by_charge": {"+4": {"nearest_atoms_Å": {"O": [1.82, 1.82, 1.85, 1.85, 1.87, 1.87]}, "largest_move_of_a_host_atom_Å": 0.6, "the_cell's_moment_μB": 0, "highest_filled_orbital": {"eV": 0.03, "percent_on_the_guest": 1}, "lowest_empty_orbital": {"eV": 3.01, "percent_on_the_guest": 48}}, "+3": {"nearest_atoms_Å": {"O": [1.82, 1.82, 1.95, 1.97, 1.99, 2.01]}, "largest_move_of_a_host_atom_Å": 0.53, "the_cell's_moment_μB": 1, "moment_on_the_guest_μB": 0.82, "highest_filled_orbital": {"eV": 0.32, "percent_on_the_guest": 23}, "lowest_empty_orbital": {"eV": 3.04, "percent_on_the_guest": 48}}, "+2": {"nearest_atoms_Å": {"O": [1.99, 1.99, 2.02, 2.02, 2.05, 2.06]}, "largest_move_of_a_host_atom_Å": 0.42, "the_cell's_moment_μB": 2, "moment_on_the_guest_μB": 1.6, "highest_filled_orbital": {"eV": 0.28, "percent_on_the_guest": 22}, "lowest_empty_orbital": {"eV": 5.3, "percent_on_the_guest": 64}}, "+1": {"nearest_atoms_Å": {"O": [2.0, 2.01, 2.04, 2.07, 2.28, 2.34], "Zr": [2.49]}, "largest_move_of_a_host_atom_Å": 0.28, "the_cell's_moment_μB": 1, "moment_on_the_guest_μB": 0.91, "highest_filled_orbital": {"eV": 1.94, "percent_on_the_guest": 72}, "lowest_empty_orbital": {"eV": 5.93, "percent_on_the_guest": 1}}, "0": {"nearest_atoms_Å": {"O": [1.99, 2.01, 2.02, 2.1]}, "largest_move_of_a_host_atom_Å": 0.18, "the_cell's_moment_μB": 0, "highest_filled_orbital": {"eV": 2.74, "percent_on_the_guest": 73}, "lowest_empty_orbital": {"eV": 5.95, "percent_on_the_guest": 1}}}}, "DD-RSH-CAM": {"moments_and_shares": "Hirshfeld's and Voronoi's, in our DFT code", "by_charge": {"+4": {"nearest_atoms_Å": {"O": [1.79, 1.82, 1.9, 1.92, 2.02, 2.07]}, "largest_move_of_a_host_atom_Å": 0.73, "the_cell's_moment_μB": 2, "moment_on_the_guest_μB": 1.09, "highest_filled_orbital": {"eV": 0.12, "percent_on_the_guest": 10}, "lowest_empty_orbital": {"eV": 4.23, "percent_on_the_guest": 44}}, "+2": {"nearest_atoms_Å": {"O": [2.0, 2.0, 2.02, 2.02, 2.06, 2.06]}, "largest_move_of_a_host_atom_Å": 0.47, "the_cell's_moment_μB": 2, "moment_on_the_guest_μB": 1.75, "highest_filled_orbital": {"eV": -0.05, "percent_on_the_guest": 9}, "lowest_empty_orbital": {"eV": 6.8, "percent_on_the_guest": 1}}, "+1": {"nearest_atoms_Å": {"O": [2.02, 2.02, 2.07, 2.08, 2.25, 2.35], "Zr": [2.53]}, "largest_move_of_a_host_atom_Å": 0.27, "the_cell's_moment_μB": 1, "moment_on_the_guest_μB": 0.98, "highest_filled_orbital": {"eV": 1.77, "percent_on_the_guest": 69}, "lowest_empty_orbital": {"eV": 6.86, "percent_on_the_guest": 1}}, "0": {"nearest_atoms_Å": {"O": [2.09, 2.11, 2.17, 2.24, 2.34, 2.39, 2.51, 2.52], "Zr": [2.61, 2.61]}, "largest_move_of_a_host_atom_Å": 0.14, "the_cell's_moment_μB": 0, "highest_filled_orbital": {"eV": 2.42, "percent_on_the_guest": 73}, "lowest_empty_orbital": {"eV": 6.91, "percent_on_the_guest": 1}}}}}, "structure": {"host": {"relaxed_in": "r²SCAN", "relaxed_by": "our DFT code", "origin_choice": 2, "cell": {"a": 3.601, "c": 5.227}, "sites": [["Zr", "2a", 0.75, 0.25, 0.75], ["O", "4d", 0.25, 0.25, 0.0532]], "starting_structure": "a calculated one from the Materials Project"}, "defect_in_r²SCAN": {"supercell_vectors_Å": [[3.601, 7.202, -5.227], [3.601, 7.202, 5.227], [7.202, -3.601, -5.227]], "the_16_nearest_atoms_from_the_guest_by_charge_Å": {"+4, not settled": [["O", -0.02, 1.83, 0.27], ["O", 0.03, -1.83, 0.27], ["O", 1.36, 0.01, -1.28], ["O", -1.36, -0.01, -1.28], ["O", 1.49, 0.07, 1.16], ["O", -1.49, -0.07, 1.16], ["Zr", 0.0, 0.0, 2.6], ["Zr", -1.87, -1.99, -0.65], ["Zr", 1.87, 1.99, -0.65], ["Zr", -1.87, 2.0, -0.73], ["Zr", 1.87, -2.0, -0.73], ["O", 0.05, -1.9, -2.25], ["O", -0.06, 1.9, -2.25], ["Zr", 0.0, 0.0, -3.22], ["O", -0.06, 1.91, 3.16], ["O", 0.06, -1.91, 3.16]], "+3": [["O", 0.01, -1.81, 0.3], ["O", -0.02, 1.82, 0.28], ["O", 1.58, 0.06, 1.17], ["O", -1.6, -0.03, 1.18], ["O", -1.46, -0.01, -1.36], ["O", 1.48, -0.01, -1.38], ["Zr", -0.01, -0.02, 2.53], ["Zr", 1.87, 1.94, -0.67], ["Zr", -1.86, -1.97, -0.67], ["Zr", -1.89, 1.95, -0.71], ["Zr", 1.87, -1.97, -0.72], ["O", -0.02, 1.88, -2.24], ["O", 0.01, -1.91, -2.23], ["Zr", 0.0, -0.01, -3.19], ["O", -0.05, 1.88, 3.15], ["O", 0.04, -1.91, 3.16]], "+2": [["O", 0.0, 1.94, 0.45], ["O", 0.01, -1.93, 0.47], ["O", -1.54, -0.01, -1.32], ["O", 1.54, -0.01, -1.32], ["O", -1.63, -0.01, 1.24], ["O", 1.63, 0.03, 1.23], ["Zr", 0.0, -0.02, 2.55], ["Zr", -1.86, 1.94, -0.55], ["Zr", 1.87, 1.94, -0.53], ["Zr", -1.85, -1.97, -0.55], ["Zr", 1.86, -1.96, -0.55], ["O", -0.02, 1.86, -2.11], ["O", 0.0, -1.89, -2.09], ["Zr", 0.0, -0.01, -3.09], ["O", -0.04, 1.85, 3.25], ["O", 0.03, -1.89, 3.26]], "+1": [["O", -0.09, -1.9, 0.56], ["O", -0.08, 1.9, 0.58], ["O", 1.6, -0.01, 1.21], ["O", -1.66, 0.01, -1.24], ["O", 1.81, 0.0, -1.42], ["O", -1.9, 0.01, 1.35], ["Zr", -0.14, 0.02, 2.48], ["Zr", 1.79, -1.89, -0.46], ["Zr", 1.78, 1.9, -0.47], ["O", 0.01, 1.83, -2.01], ["O", -0.01, -1.82, -2.02], ["Zr", -1.96, 1.9, -0.37], ["Zr", -1.95, -1.9, -0.4], ["Zr", -0.07, 0.01, -3.02], ["O", -0.05, -1.84, 3.29], ["O", -0.1, 1.87, 3.31]], "0": [["O", -1.82, 0.31, -0.71], ["O", 0.01, -1.55, 1.25], ["O", 1.85, 0.33, -0.72], ["O", 0.1, -1.48, -1.44], ["Zr", 1.92, -1.58, 0.29], ["Zr", -1.93, -1.57, 0.33], ["O", 0.02, 2.13, -1.33], ["Zr", 0.05, 0.34, -2.49], ["O", -1.8, 0.32, 1.89], ["O", 1.82, 0.35, 1.89], ["O", 0.01, 2.31, 1.35], ["Zr", -1.79, 2.12, 0.3], ["Zr", 1.8, 2.15, 0.29], ["Zr", 0.01, 0.33, 2.9], ["O", -1.78, -3.29, -0.79], ["O", -1.81, 0.33, -3.39]]}}}, "notes": {"on all the methods": ["Charges from +4 to 0 were calculated, in a supercell of 60 atoms whose images lie 9.6 Å apart. There, at one mean-value k-point, away from Γ, VASP relaxed 65 defect structures with PBEsol, and then, with r²SCAN, the best at each charge that the defect held. A relaxation stops, often at its first step in the second functional, once it is predicted to gain under 4 meV more in the first or 8 meV in the second (16 after its first step), and that gain is counted. One that runs out of steps may have up to 50 meV left. The size correction (after Kumagai and Oba) uses a static permittivity of 18 to 76 by axis. Of the structures in PBEsol, 36 began from random places, at charges of +4, +3, +2, +1 and 0. Where PBEsol left other forms near the best there, the lowest few were relaxed in r²SCAN too. Last, six in PBEsol began from the best structure of a nearby charge. That stage found no clearly lower state that is counted.", "No charge more positive than +4 was calculated, though it may reach one, so a level may be missing, and the formation energy too high.", "Only its likeliest places and some random ones were calculated, so a lower one may have been missed.", "A guest that takes a host atom's site, and leaves that atom between the others, can count as this defect too, but the search often misses such forms. The values aren't compared with those of the two as separate defects, which may cost less.", "Only the nearest neighbours are listed, so longer bonds may be left out.", "Every value leaves out spin–orbit coupling, which in r²SCAN hardly changes the host's gap.", "The host was relaxed with its symmetry kept. On a coarser k-mesh that both codes took, VASP's gap with the supercell's PAW files differs from our DFT code's in HSE06 by +0.002 eV (+0.0%), and in DD-RSH-CAM by +0.007 eV (+0.1%).", "DD-RSH-CAM's share of exact exchange comes from the electronic permittivity in r²SCAN, and wasn't made self-consistent. Fitted to the screening in the random-phase approximation on r²SCAN's bands, its inverse range is 1.49 Å⁻¹.", "The search can still miss a lower structure. In 91 settled defects of a random sample, twelve further random starting structures at each charge that they held lowered the least energy at some Fermi level by over 0.1 eV in 11, in r²SCAN's first supercell. The median of those falls was 0.4 eV (17% of the gap), and the largest 1.9 eV. Counting unstable charges too, 27 of 424 states fell by over 0.1 eV. This record's values include no such further random structures.", "To scale any error here, 0.1 eV is 1.8% of this crystal's gap in HSE06. The tests and other runs of ours that the methods' notes cite mostly used earlier builds of the programs."], "on r²SCAN": ["Aligned by the mean electrostatic potential, HSE06's valence-band top lies 0.72 eV below r²SCAN's, and its conduction-band bottom 0.40 eV above r²SCAN's, whose gap is 4.59 eV with the supercell's settings. Unless it is said below, a deep level stays put while those edges move, so its depth changes by that edge's shift.", "With r²SCAN, VASP also relaxed the states that are stable or nearly so in a larger supercell, of 144 atoms whose images lie 12.7 Å apart, and corrected them likewise. That changed their energies by −0.54 eV at +4, −0.34 eV at +3, −0.21 eV at +2, −0.10 eV at +1 and −0.01 eV at 0. The results include those changes, while the structures and the relaxation that follows a capture are the first cell's. Any other charge takes the change of the nearest one that was repeated. Counting from the valence-band top, the first cell alone gave (+4/+3) at 1.47 eV; (+3/+2) at 1.55 eV; (+2/+1) at 3.36 eV; (+1/0) at 4.20 eV. A still larger cell might move (+4/+3), (+3/+2), (+2/+1) and the formation energy by up to as much again, either way.", "At a charge of +2, with two unpaired electrons and 74% of the atoms' spin on one Ni, it has 6 O at 1.99 to 2.05 Å. At a charge of +1, with one unpaired electron and 76% of the atoms' spin on one Ni, it has 6 O at 1.98 to 2.33 Å. At a charge of +3, with one unpaired electron and 67% of the atoms' spin on one Ni, it has 6 O at 1.84 to 2.02 Å. At a charge of +4, it has 6 O at 1.85 to 1.89 Å. At a charge of 0, it has 4 O at 1.98 to 2.07 Å.", "At a charge of +1 the defect can capture a hole from the valence-band top, which frees 3.47 eV. The atoms then move, by 3.9 amu^½ Å in mass-weighted distance, and give 1.25 eV to phonons, so the emission peaks at 2.22 eV. Of that relaxation, 0.38 eV is the correction for the cell's size, mostly for the ions' polarisation beyond it. The motion and its forces are only those within the cell. By the forces that set off that motion, the phonons' mean energy is 51 meV, and so the Huang–Rhys factor is 25. That makes the band 0.59 eV wide at half its height in the cold, and 0.68 eV at 300 K. The two states' parabolas cross 0.98 eV up, which is the classical barrier to capture without light. Any error in HSE06's gap passes into these energies. Stiff modes rule the phonons' mean energy, so the Huang–Rhys factor is a lower bound. This isn't the light of a transition within Ni's own d or f shells, which wasn't calculated. The hole is taken from its band's edge, though by this method it first traps itself in this crystal, by 0.48 eV, which would lower the zero-phonon line by as much. In our tests of an earlier version of this method in GaN, emission peaks were 0.15 to 0.9 eV too low, or 4 to 26% of its gap.", "Where Ni has a partly filled d or f shell, its levels are less sure, since r²SCAN misplaces such a shell. The spin isn't settled, since in the first supercell, with two unpaired electrons the charge of +4 lies only about 0.13 eV higher than with none. No run was made at a negative charge, since the search stops where PBEsol shows no level of the defect's own for more electrons, so such a state isn't ruled out.", "With the Fermi level less than 1.82 eV above the valence-band top its energy is below zero, so it would form until it had pushed the Fermi level back.", "The size correction reaches 1.6 eV in the first supercell, so the energy at a charge of +4 is less sure. The charge +3 is stable by only 0.01 eV, which is within this method's error, so it may not be stable at all. HSE06 often makes so wide a gap too narrow, by a few tenths of an eV or, in the widest, by over 2 eV, so levels may lie further from one edge or both than is given, and one just inside the true gap may be missed. The edges' error also passes into the formation energies of charged states, and of those with a shallow or localised carrier.", "The chemical potentials rest on energies at 0 K in r²SCAN, by our DFT code, of the elements, the host and any competing phases, each relaxed within its symmetry and searched for lower magnetic states in small cells. Those phases were picked from lists of known and predicted crystals by earlier calculations and learned potentials' estimates, so one may have been missed. Unmeasured cells that seem to be only the host with a little of the guest weren't counted."], "on HSE06": ["Our DFT code then relaxed the perfect cell and eight of the defect's structures in HSE06, on the same lattice. The perfect cell's atoms moved by up to 0.02 Å, which gained 0.02 eV, and the defect's structures were given the same moves beforehand. The valence-band top and the gap of 5.71 eV are HSE06's by our DFT code for the crystal's own cell, whose atoms were relaxed likewise, but on a k-mesh and with its symmetry kept. That hardly changed the gap.", "At each structure's end our DFT code searched for a lower electronic state, with the net spin free. The atoms were held in that search, so it can miss a state that is lower only once they have moved. For the states that count it found none more than 0.03 eV lower.", "At a charge of +4 the defect was also relaxed from the structure and spin that it has in DD-RSH-CAM, which gave no clearly lower state that it holds tightly. At a charge of 0 the defect was also relaxed from the structure and spin that it has in DD-RSH-CAM, which gave no clearly lower state that it holds tightly.", "With r²SCAN, VASP also relaxed the states that are stable or nearly so in a larger supercell, of 144 atoms whose images lie 12.7 Å apart, and corrected them likewise. That changed their energies by −0.54 eV at +4, −0.34 eV at +3, −0.21 eV at +2, −0.10 eV at +1 and −0.01 eV at 0. HSE06 wasn't run in that cell, and its energies at those charges are given the same changes. A still larger cell might move a level by up to as much again, either way. Any other charge takes the change of the nearest one that was repeated.", "As the Fermi level rises through the gap, the defect's charge goes from +4 to +3, then +2, then +1, then 0. (+4/+3) lies 1.30 eV above the valence-band top and 4.41 eV below the conduction-band bottom. (+3/+2) lies 1.36 eV above the valence-band top and 4.35 eV below the conduction-band bottom. (+2/+1) lies 3.63 eV above the valence-band top and 2.08 eV below the conduction-band bottom. (+1/0) lies 4.87 eV above the valence-band top and 0.83 eV below the conduction-band bottom. No negative state was found to be stable in the gap.", "Counting from the valence-band top, the study from r²SCAN's energies, in the same gap, has (+4/+3) at 1.68 eV; (+3/+2) at 1.68 eV; (+2/+1) at 3.47 eV; (+1/0) at 4.29 eV.", "At a charge of +2, with two unpaired electrons and 78% of the atoms' spin on one Ni, it has 6 O at 1.99 to 2.06 Å. At a charge of +3, with one unpaired electron and 70% of the atoms' spin on one Ni, it has 6 O at 1.82 to 2.01 Å. At a charge of +1, with one unpaired electron and 82% of the atoms' spin on one Ni, it has 6 O at 2.00 to 2.34 Å. At a charge of +4, it has 6 O at 1.82 to 1.87 Å. At a charge of 0, it has 4 O at 1.99 to 2.10 Å.", "The defect's own relaxation in HSE06 gained 0.04 eV at +4, 0.03 eV at +3, 0.01 eV at +2, 0.02 eV at +1 and 0.03 eV at 0.", "At a charge of +1 the defect can capture a hole from the valence-band top, which frees 3.63 eV. The atoms then move, by 4.0 amu^½ Å in mass-weighted distance, and give 1.40 eV to phonons, so the emission peaks at 2.22 eV. Of that relaxation, 0.40 eV is the correction for the cell's size, mostly for the ions' polarisation beyond it. The motion and its forces are only those within the cell. By the forces that set off that motion, the phonons' mean energy is 54 meV, and so the Huang–Rhys factor is 26. That makes the band 0.65 eV wide at half its height in the cold, and 0.73 eV at 300 K. The two states' parabolas cross 0.88 eV up, which is the classical barrier to capture without light. Any error in HSE06's gap passes into these energies. Stiff modes rule the phonons' mean energy, so the Huang–Rhys factor is a lower bound. This isn't the light of a transition within Ni's own d or f shells, which wasn't calculated. This hybrid's light, as it's calculated here, wasn't checked against measurement.", "Where Ni has a partly filled d or f shell, its levels are less sure, since its starting structures and spins come from semilocal functionals, and a hybrid too can misplace such a shell. No run was made at a negative charge, since the search stops where PBEsol shows no level of the defect's own for more electrons, so such a state isn't ruled out.", "The charge +3 is stable by only 0.03 eV, which is within this method's error, so it may not be stable at all. HSE06 often makes so wide a gap too narrow, by a few tenths of an eV or, in the widest, by over 2 eV, so levels may lie further from one edge or both than is given, and one just inside the true gap may be missed."], "on DD-RSH-CAM": ["Our DFT code then relaxed the perfect cell and eight of the defect's structures in DD-RSH-CAM, on the same lattice. The perfect cell's atoms moved by up to 0.03 Å, which gained 0.08 eV, and the defect's structures were given the same moves beforehand. The valence-band top and the gap of 6.64 eV are DD-RSH-CAM's by our DFT code for the crystal's own cell, whose atoms were relaxed likewise, but on a k-mesh and with its symmetry kept. That widened the gap by 0.03 eV. DD-RSH-CAM's share of exact exchange falls from 100% at short range to 20% at long range, which is the inverse of the crystal's electronic permittivity, and is half way between at 0.3 Å. Where a band edge is made of d levels whose shell isn't full, DD-RSH-CAM's gap can be far too wide: by 1 to 3 eV in the monoxides from MnO to NiO (Liu et al., 2020, J. Phys.: Condens. Matter 32, 015502). In our tests it is 0.7 eV too wide in TiO₂, whose shell is empty, and in LiCoO₂, whose cobalt has no moment, it is 6.5 eV where HSE06 gives 4.2.", "At each structure's end our DFT code searched for a lower electronic state, with the net spin free. The atoms were held in that search, so it can miss a state that is lower only once they have moved. For the states that count it found none more than 0.03 eV lower.", "At a charge of +4 the defect was also relaxed from the structure and spin that it has in HSE06, which gave no clearly lower state that it holds tightly. At a charge of 0 the defect was also relaxed from the structure and spin that it has in HSE06, which gave no clearly lower state that it holds tightly.", "With r²SCAN, VASP also relaxed the states that are stable or nearly so in a larger supercell, of 144 atoms whose images lie 12.7 Å apart, and corrected them likewise. That changed their energies by −0.54 eV at +4, −0.34 eV at +3, −0.21 eV at +2, −0.10 eV at +1 and −0.01 eV at 0. DD-RSH-CAM wasn't run in that cell, and its energies at those charges are given the same changes. A still larger cell might move a level by up to as much again, either way. Any other charge takes the change of the nearest one that was repeated.", "As the Fermi level rises through the gap, the defect's charge goes from +4 to +2, then +1, then 0. (+4/+2) lies 1.75 eV above the valence-band top and 4.89 eV below the conduction-band bottom. It takes more than one electron at once (negative U), and there the charge +3 lies 0.52 eV higher. (+2/+1) lies 5.21 eV above the valence-band top and 1.43 eV below the conduction-band bottom. (+1/0) lies 6.60 eV above the valence-band top and 0.03 eV below the conduction-band bottom. No negative state was found to be stable in the gap.", "Counting from the valence-band top, the study from r²SCAN's energies, in HSE06's gap of 5.7 eV, has (+4/+3) at 1.68 eV; (+3/+2) at 1.68 eV; (+2/+1) at 3.47 eV; (+1/0) at 4.29 eV. That puts (+4/+3) 4.03 eV, (+3/+2) 4.03 eV, (+2/+1) 2.24 eV and (+1/0) 1.41 eV below HSE06's conduction-band bottom.", "At a charge of +2, with two unpaired electrons and 85% of the atoms' spin on one Ni, it has 6 O at 2.00 to 2.06 Å. At a charge of +1, with one unpaired electron and 84% of the atoms' spin on one Ni, it has 6 O at 2.02 to 2.35 Å. At a charge of +4, with two unpaired electrons and 76% of the atoms' spin on one Ni and one O, it has 6 O at 1.79 to 2.07 Å, and one O atom has moved 0.7 Å off its site. At a charge of 0, it has 8 O at 2.09 to 2.52 Å.", "The defect's own relaxation in DD-RSH-CAM gained 0.16 eV at +4, 0.08 eV at +3, 0.06 eV at +2, 0.06 eV at +1 and 0.21 eV at 0.", "At a charge of +1 the defect can capture a hole from the valence-band top, which frees 5.21 eV. The atoms then move, by 4.2 amu^½ Å in mass-weighted distance, and give 1.47 eV to phonons, so the emission peaks at 3.74 eV. Of that relaxation, 0.40 eV is the correction for the cell's size, mostly for the ions' polarisation beyond it. The motion and its forces are only those within the cell. By the forces that set off that motion, the phonons' mean energy is 57 meV, and so the Huang–Rhys factor is 26. That makes the band 0.68 eV wide at half its height in the cold, and 0.76 eV at 300 K. The two states' parabolas cross 2.4 eV up, which is the classical barrier to capture without light. Any error in DD-RSH-CAM's gap passes into these energies. Stiff modes rule the phonons' mean energy, so the Huang–Rhys factor is a lower bound. This isn't the light of a transition within Ni's own d or f shells, which wasn't calculated. This hybrid's light, as it's calculated here, wasn't checked against measurement.", "Where Ni has a partly filled d or f shell, its levels are less sure, since its starting structures and spins come from semilocal functionals, and a hybrid too can misplace such a shell. No run was made at a negative charge, since the search stops where PBEsol shows no level of the defect's own for more electrons, so such a state isn't ruled out.", "The search can miss holes that are trapped on separate anions, and the hybrid was given a further start for them only where its notes say so, on one choice of atoms. So a state with several holes may lie lower than any here, by some tenths of an eV or more, which would move or add levels on the valence band's side."]}, "run_times": ["HSE06 single point, with a search for lower states, in our DFT code (60 atoms): 11 s on one H200.", "HSE06 relaxation, with a search for lower states, in our DFT code (60 atoms): 10 s on one H200.", "HSE06 band edges of the host in our DFT code (6 atoms): 7 s on 16 vCPUs (AMD EPYC).", "HSE06 relaxation of the host's own cell in our DFT code (6 atoms): 18 s on 8 vCPUs (AMD EPYC).", "HSE06 band edges of the host in our DFT code (6 atoms): 16 s on 8 vCPUs (AMD EPYC).", "HSE06 relaxation, with a search for lower states, in our DFT code, 8 runs (61 atoms): 878 to 1,732 s each on 8 vCPUs (Intel Xeon).", "DD-RSH-CAM single point, with a search for lower states, in our DFT code (60 atoms): 29 s on one H200.", "DD-RSH-CAM relaxation, with a search for lower states, in our DFT code (60 atoms): 12 s on one H200.", "DD-RSH-CAM band edges of the host in our DFT code (6 atoms): 8 s on 16 vCPUs (AMD EPYC).", "DD-RSH-CAM relaxation of the host's own cell in our DFT code (6 atoms): 31 s on 8 vCPUs (Intel Xeon).", "DD-RSH-CAM band edges of the host in our DFT code (6 atoms): 13 s on 8 vCPUs (AMD EPYC).", "DD-RSH-CAM relaxation, with a search for lower states, in our DFT code, 8 runs (61 atoms): 2,321 to 5,391 s each on 8 vCPUs (Intel Xeon).", "HSE06 single point, with a search for lower states, in our DFT code (61 atoms): 733 s on 8 vCPUs (Intel Xeon).", "DD-RSH-CAM single point, with a search for lower states, in our DFT code (61 atoms): 558 s on 8 vCPUs (Intel Xeon).", "HSE06 single point of a reference in our DFT code (1 atoms): 104 s on 8 vCPUs (AMD EPYC).", "r²SCAN single point, with a search for lower states, in our DFT code, 6 runs (60 to 61 atoms): 29 to 119 s each on 8 vCPUs (AMD EPYC, Intel Xeon).", "r²SCAN single point of a reference in our DFT code (1 atoms): 5 s on 8 vCPUs (AMD EPYC).", "G₀W₀ of the host in our DFT code (6 atoms): 6 s on 16 vCPUs (AMD EPYC).", "G₀W₀ of a doped supercell in our DFT code, 2 runs (61 atoms): 80 to 81 s each on 16 vCPUs (Intel Xeon)."]}